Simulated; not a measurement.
{"formula": "Ti5CuSb3", "space_group": "P6_3/mcm", "property": "electric field gradients and quadrupole couplings", "method": {"name": "r²SCAN", "program": "dft", "known_error": "In our tests on 74 crystals, 83 quadrupole couplings of various elements lay typically 10% from the measured ones, and within 25% four times in five, though small ones can be far off."}, "notes": ["The gradients are for atoms at rest. Vzz is the tensor's principal value of largest size. A coupling is the size of eQVzz/h, for the isotope's tabulated quadrupole moment Q (Stone, IAEA, INDC(NDS)-0833, 2021). A site's number counts its element's sites in the structure's order.", "Spin–orbit coupling is left out, which can move the gradients at and beside Sb. In our tests it moved some heavy elements' by next to nothing, and Bi's in Bi₂Se₃ by over half."], "caution": "Some of these results are doubtful; see the notes after them.", "values": {"sites": {"Ti1": {"Vzz_1e21_V_per_m2": -2.94, "asymmetry": 0.0, "isotope": "49Ti", "quadrupole_coupling_size_MHz": 17.5, "highest_NQR_line_MHz": 3.76}, "Ti2": {"Vzz_1e21_V_per_m2": -1.47, "asymmetry": 0.2, "isotope": "49Ti", "quadrupole_coupling_size_MHz": 8.81, "highest_NQR_line_MHz": 1.88}, "Cu": {"Vzz_1e21_V_per_m2": -0.8, "asymmetry": 0.0, "Vzz_axis": "along c (towards a neighbouring Cu)", "isotope": "63Cu", "quadrupole_coupling_size_MHz": 4.27, "highest_NQR_line_MHz": 2.13}, "Sb": {"Vzz_1e21_V_per_m2": -6.17, "asymmetry": 0.87, "isotope": "121Sb", "quadrupole_coupling_size_MHz": 81.1, "highest_NQR_line_MHz": 21.9}}}, "structure": {"cell": {"a": 8.145, "c": 5.476}, "sites": [["Ti", "4d", "1/3", "2/3", 0], ["Ti", "6g", 0.2671, 0, 0.25], ["Cu", "2b", 0, 0, 0], ["Sb", "6g", 0.617, 0, 0.25]], "relaxed_in": "r²SCAN", "starting_structure": "a calculated one from the Materials Project"}, "ground_state": {"method": "r²SCAN", "program": "dft", "energy_above_hull_meV_per_atom": 0, "magnetic_order": "none"}, "notes_on_the_results": {"notes": ["At Cu, a coarser mesh of k-points changes the gradient by 6%.", "By Löwdin's projections, Cu's d orbitals hold 9.66 electrons, and dxy + dx²−y² − (dxz + dyz)/2 − dz² is +0.01, with z along the axis of Vzz. These counts move charge from anions to cations, so they compare only between sites with like neighbours, and to about 0.03 electron. A positive imbalance makes Vzz more positive, but uneven p orbitals, which aren't counted, often outweigh it.", "At Ti1, Ti2 and Sb, a coarser mesh of k-points may change the gradient by up to a quarter, or by 0.04 × 10²¹ V/m² where it is small.", "Where the asymmetry is near 1, Vzz's sign and axis say little."]}, "run_times": {"this_property": ["r²SCAN single point with electric field gradients (18 atoms, 768 k-points): 19 s on 16 vCPUs (AMD EPYC).", "r²SCAN single point with electric field gradients (18 atoms, 324 k-points): 34 s on 4 vCPUs (AMD EPYC).", "r²SCAN single point (18 atoms, 324 k-points): 46 s on 4 vCPUs (AMD EPYC).", "Together these used 10 vCPU-minutes."]}}